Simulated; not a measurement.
{"formula": "YPO4", "space_group": "I4_1/amd", "property": "the electronic and static permittivities, Born charges and optical vibrations at Γ", "method": {"name": "the dielectric response, starting from the crystal as relaxed in revPBE", "program": "our DFT code", "run_in": "revPBE", "as_run": ["Our DFT code calculated the response to a field and the vibrations at Γ by perturbation theory in revPBE, for the relaxed crystal."], "by_quantity": ["birefringence: revPBE, of the electrons alone, at long wavelengths; in size", "refractive index: revPBE, of the electrons alone, at long wavelengths"], "in_general": "Perturbation theory gives the electronic permittivity and, except in most magnets, the Born charges. Where it can't take the ground state's functional, another stands in. Harmonic vibrations give the ions' part. Against measurements, r²SCAN's electronic permittivity was typically 5% off (HSE06's 2%), at worst 31% high or 66% low, and the top frequency 3%. Across 120 crystals, r²SCAN's static permittivity was typically 4% off below 20, and 21% above. Our DFT code gives the electrons' response and force constants. A repeat uses VASP. Our own scripts take slopes where runs give only forces or Berry phases, impose symmetry and sum rules, find the modes, and apply Gonze and Lee's formulas."}, "notes": ["Our DFT code calculated the response to a field and the vibrations at Γ by perturbation theory in revPBE, for the relaxed crystal."], "values": {"electronic_permittivity": 3.26, "static_permittivity": 10.1, "refractive_index": 1.805, "birefringence": 0.127, "lowest_optical_vibration_at_Γ_in_cm⁻¹": 125, "highest_vibration_at_Γ_without_the_longitudinal_shift_in_cm⁻¹": 996, "highest_vibration_at_Γ_with_the_longitudinal_shift_in_cm⁻¹": 1120}, "structure": {"origin_choice": 2, "cell": {"a": 7.045, "c": 6.074}, "sites": [["Y", "4a", 0, 0.75, 0.125], ["P", "4b", 0, 0.25, 0.375], ["O", "16h", 0, 0.077, 0.2141]], "relaxed_in": "revPBE", "starting_structure": "a measured one from the Crystallography Open Database"}, "notes_on_the_results": {"notes": ["Electronic permittivity ε∞, with the ions held: 3.10 in the plane of a and b and 3.57 along c, with a mean of 3.26. Well below the gap and above the vibrations, the mean gives a refractive index of 1.805, and the birefringence is 0.127, with the higher index for a field along c.", "Born charges in e, as means over directions: Y +3.96, P +3.67 (principal values +3.28, +3.28 and +4.44), O −1.91 (principal values −2.93, −1.80 and −1.00).", "Static permittivity, with the ions free and the cell held: 9.73 in the plane of a and b and 10.7 along c, with a mean of 10.1. Of the 6.80 that the ions add to the mean, 3.60 comes from the vibration at 191 cm⁻¹ (kinetic energy 50% Y, 37% O and 13% P) and 2.01 from that at 275 cm⁻¹ (49% Y and 45% O). The polar vibrations' mean frequency, weighted by what each adds and taken over inverse squares, is 231 cm⁻¹.", "Optical vibrations at Γ, without the longitudinal shift, run from 125 to 996 cm⁻¹, and number 33. The lowest one's kinetic energy is 100% O, and the highest one's 53% O and 47% P. With the field that a long polar wave brings, the highest frequency in any direction is 1120 cm⁻¹."]}, "run_times": {"this_calculation": ["Our DFT code, revPBE DFPT Γ-point phonons, permittivity and Born charges with their ground state (12 atoms, 4×4×4 k-mesh, 4×4×4 k-mesh for the density and further k-points of its own for the field's response): 16 s on 4 vCPUs (AMD EPYC)."]}}